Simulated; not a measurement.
{"formula": "Ca3Si8P14", "space_group": "P2_1/c", "property": "electronic permittivity and Born charges", "method": {"name": "HSE06 perturbation theory, with the ions held, on the structure from r²SCAN", "program": "dft", "known_error": "In our tests of HSE06 on 19 crystals without moments, the electronic permittivity was typically 2% from the measured one, and at worst 35% too low."}, "notes": ["Those differ slightly, which adds to the error of any difference between the runs, and can by itself fail a check.", "The indices and the reflectance, at normal incidence, hold well below the gap and above the vibrations, and the polarisability is by Clausius and Mossotti's relation. A single permittivity is a mean over directions, and the single index and the reflectance follow from the mean electronic permittivity. The principal indices are listed lowest first, and the birefringence is their spread.", "Tensors have x along a and y in the plane of a and b, and a Born tensor is that of the atom at its site's listed position, with a row for each direction of the field. An element's sites are numbered in the structure's order.", "The structure's stability wasn't tested in HSE06.", "The remaining notes are on the crystal's structure and ground state.", "The gap in r²SCAN is typically 20 to 30% too narrow, by our tests."], "caution": "Some of these results are doubtful; see the notes after them.", "values": {"electronic_permittivity": 9.17, "refractive_index": 3.03, "principal_refractive_indices": [2.957, 3.057, 3.07], "birefringence": 0.114, "reflectance_below_the_gap": 0.254, "electronic_polarisability_Å3_per_formula_unit": 90.1, "electronic_permittivity_tensor": [[9.42, 0, -0.03], [0, 9.35, 0], [-0.03, 0, 8.74]], "born_charges_e": [{"site": "Ca1", "mean": 2.69, "tensor": [[2.59, -0.15, 0.13], [-0.07, 2.59, 0.32], [-0.08, 0.12, 2.9]]}, {"site": "Ca2", "mean": 2.6, "tensor": [[2.98, -0.22, -0.09], [-0.14, 2.45, 0.22], [0, 0.27, 2.36]]}, {"site": "Si1", "mean": 1.8, "tensor": [[1.46, -0.16, 0.26], [0.04, 2.01, -0.25], [-0.03, 0.53, 1.92]]}, {"site": "Si2", "mean": 1.32, "tensor": [[0.52, 0.03, -0.08], [0.14, 1.83, 0.15], [-0.06, -0.38, 1.6]]}, {"site": "Si3", "mean": 2.02, "tensor": [[2.11, -0.54, -0.07], [0.26, 2.34, -0.03], [-0.48, -0.58, 1.61]]}, {"site": "Si4", "mean": 2.03, "tensor": [[2.34, -0.3, -0.32], [-0.11, 1.72, -0.58], [0.06, -0.27, 2.03]]}, {"site": "P1", "mean": -1.69, "tensor": [[-2.05, 0.31, -0.11], [0.16, -1.78, 0.29], [0.06, 0, -1.25]]}, {"site": "P2", "mean": -2.43, "tensor": [[-2.42, 0.02, 0.11], [0.01, -2.2, 0.22], [0.28, 0.28, -2.67]]}, {"site": "P3", "mean": -1.0, "tensor": [[-1.04, 0.21, -0.12], [0.24, -0.97, -0.18], [-0.12, 0.08, -0.99]]}, {"site": "P4", "mean": -1.66, "tensor": [[-1.73, 0.07, 0], [0.08, -1.58, -0.08], [-0.02, -0.17, -1.66]]}, {"site": "P5", "mean": -1.5, "tensor": [[-0.99, -0.52, 0.22], [-0.25, -1.84, 0.28], [0.16, 0.16, -1.66]]}, {"site": "P6", "mean": -1.09, "tensor": [[-0.8, 0.11, -0.02], [-0.15, -1.41, -0.07], [0.1, -0.01, -1.06]]}, {"site": "P7", "mean": -1.74, "tensor": [[-1.67, 0.04, 0.17], [-0.08, -1.87, -0.05], [0.1, 0.24, -1.68]]}]}, "structure": {"cell": {"a": 12.176, "b": 13.566, "c": 6.248, "beta": 90.85}, "sites": [["Ca", "2a", 0, 0, 0], ["Ca", "4e", 0.3322, 0.1542, 0.8254], ["Si", "4e", 0.0834, 0.1872, 0.4632], ["Si", "4e", 0.111, 0.6859, 0.0417], ["Si", "4e", 0.3476, 0.5467, 0.8833], ["Si", "4e", 0.3499, 0.6879, 0.3829], ["P", "4e", 0.141, 0.0537, 0.6422], ["P", "4e", 0.1458, 0.1786, 0.129], ["P", "4e", 0.1628, 0.5471, 0.8732], ["P", "4e", 0.167, 0.6736, 0.3871], ["P", "4e", 0.4088, 0.1031, 0.2876], ["P", "4e", 0.4174, 0.5535, 0.2241], ["P", "4e", 0.4244, 0.6795, 0.7165]], "relaxed_in": "r²SCAN", "starting_structure": "a calculated one from the Materials Project"}, "ground_state": {"method": "r²SCAN", "program": "dft", "energy_above_hull_meV_per_atom": 0, "magnetic_order": "none"}, "notes_on_the_results": {"notes": ["The field's first k-mesh was too coarse, so HSE06's response is from a finer one.", "Where the gap without exact exchange is narrow or closed, as it is here, HSE06's electronic permittivity can be far off."]}, "run_times": {"this_property": ["HSE06 single point (50 atoms, 4 k-points): 26 s on 16 vCPUs (Intel Xeon).", "HSE06 DFPT permittivity and Born charges with their ground state (50 atoms, 4 k-points): 44 min on 32 vCPUs (Intel Xeon).", "r²SCAN DFPT permittivity and Born charges with their ground state (50 atoms, 4 k-points): 91 s on 16 vCPUs (AMD EPYC).", "r²SCAN DFPT permittivity and Born charges with their ground state (50 atoms, 20 k-points, further k-points of its own for the field's response): 2.7 min on 16 vCPUs (AMD EPYC).", "HSE06 DFPT permittivity and Born charges with their ground state (50 atoms, 20 k-points, further k-points of its own for the field's response): 20 min on 32 vCPUs (Intel Xeon).", "Together these used 35 vCPU-hours."]}}